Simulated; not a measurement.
{"material": "amorphous Y₁O₁.₀₉N₀.₂₇ on monolayer WSe₂", "family": "amorphous insulators on monolayer channels", "design": {"channel": "WSe2", "host": "Y", "guest": null, "share": 0.4, "nitrogen": 0.2}, "what": "one periodic stack of amorphous Y₁O₁.₀₉N₀.₂₇ and monolayer WSe₂, with two interfaces", "formula": "W12Y50H8N14O58Se24", "method": "A stack is periodic, with one perfect trigonal prismatic sheet of 12 formula units between the two faces of a film of the insulator. The film was melted and quenched alone by the learned potential PET-MAD, with every mass set to 25 u, and four hydrogens on each face, which extra anions balance (two H₂O in an oxide). Restraints kept it within 21 Å, the anions apart, and each hydrogen on an anion near its face. That potential, with D3's dispersion, laid the sheet on the film and set the stack's height. Then r²SCAN+rVV10 relaxed its atoms for up to about eight steps at Γ, and r²SCAN at one other k-point lined up the sheet and the film's middle by the potentials at their atoms. The insulator's edges are medians over 6 cells of the glass alone, which PET-MAD quenched and r²SCAN relaxed. They are from PBE0 with 1/ε∞ of exact exchange, in one snapshot of PET-MAD's zero-point and 300 K vibrations. The sheet is cut from the 2H crystal, as r²SCAN+rVV10 relaxes that. Its edges are the free sheet's in HSE06, each moved as spin–orbit coupling moves r²SCAN's. The code is our DFT code, but for the crystal, the spin–orbit shifts and the glass's ε∞, which are VASP's.", "check_against_measurements": {"summary": "This method failed its check, against 20 barriers for holes by photoemission on MoS₂ and WS₂ of one or more layers. A change of insulator was 1.31 eV off (root mean square), where 0.5 was allowed and predicting no change gives 1.28. The values were 1.0 eV off, and the worst, one each of TiO₂ and ZnO, 2.5 eV. Three changes of channel on silica were 0.95 eV off, against 0.57. Six conduction edges by internal photoemission were from 0.4 eV too low to 1.4 eV too high. These figures are from before hydrogen was tethered to the anions in the melt. The channel's gap, which the barrier for electrons subtracts, is unchecked, as are the density, the permittivity and the bonds.", "properties": {}}, "caveats": ["The barriers rest on the dipoles of the film's faces, which the potential and the assumed amount of hydrogen set, and the standard errors leave that out. The potential feels no long-range field, and nothing keeps a film unpolarised. So a stack's barriers are for the film's middle, between faces whose own can differ by 2 eV. An insulator that is grown on a sheet may meet it quite differently, and its screening of the sheet's gap isn't included.", "A stack has a gap if r²SCAN gives it over 0.3 eV at its one k-point. The others are averaged in, and the mean is unsound if they are the majority.", "By our own rule, a cell is partly crystallised if its cations' strongest Bragg peak is over half a perfect crystal's. Glassy ones have 0.15 to 0.4 of it, and some lie between.", "The hybrid's gaps of these glasses can miss those of real films by about 2 eV either way. Silica's is 9.9 eV against a measured 8.9 (Afanas'ev and Stesmans, 2000).", "The quick quench leaves defects in some films, such as molecules of water, or silicon with under four anions."], "this_stack": {"electron_barrier_ev": 2.591, "hole_barrier_ev": -0.554, "r2scan_gap_at_one_k_point_ev": 0.178}, "mean_of_all_stacks": {"electron_barrier_ev": 2.386, "hole_barrier_ev": -0.349, "percent_with_a_gap": 56.25}, "partly_crystallised": false, "strongest_bragg_peak_of_the_cations": 0.404, "closest_pair_across_without_hydrogen": {"atoms": "Se–O", "angstrom": 2.95}, "hydrogens_on_no_anion": 0, "oxygens_with_two_or_more_hydrogens": 0, "quench_ps": 15.0, "structure_from_learned_potential": {"lattice_angstrom": [[11.424, 0.0, 0.0], [-5.712, 9.894, 0.0], [0.0, 0.0, 25.884]], "sites_fractional": [["W", 0.1648, 0.6546, 0.0607], ["Se", 0.8336, 0.321, 0.9975], ["Se", 0.8302, 0.3207, 0.1253], ["W", 0.3323, 0.9869, 0.0593], ["Se", 0.9996, 0.6538, 0.9959], ["Se", 0.999, 0.6556, 0.125], ["W", 0.1665, 0.1543, 0.0611], ["Se", 0.8333, 0.822, 0.9948], ["Se", 0.8321, 0.8195, 0.1238], ["W", 0.334, 0.4886, 0.0611], ["Se", 0.0007, 0.1551, 0.9974], ["Se", 0.9984, 0.1521, 0.1257], ["W", 0.4991, 0.8189, 0.0593], ["Se", 0.1637, 0.4858, 0.9992], ["Se", 0.1665, 0.4887, 0.1255], ["W", 0.4993, 0.3221, 0.0597], ["Se", 0.166, 0.9884, 0.9955], ["Se", 0.1663, 0.9858, 0.1242], ["W", 0.6663, 0.6542, 0.0589], ["Se", 0.3313, 0.3224, 0.997], ["Se", 0.334, 0.3215, 0.125], ["W", 0.8323, 0.9867, 0.0603], ["Se", 0.4978, 0.6523, 0.9947], ["Se", 0.5021, 0.6552, 0.124], ["W", 0.6658, 0.1539, 0.0603], ["Se", 0.3312, 0.819, 0.9954], ["Se", 0.3341, 0.8198, 0.1228], ["W", 0.8329, 0.4885, 0.0606], ["Se", 0.5, 0.1547, 0.9957], ["Se", 0.4991, 0.1551, 0.1233], ["W", 0.9989, 0.8206, 0.0596], ["Se", 0.6673, 0.4869, 0.9951], ["Se", 0.6654, 0.4882, 0.124], ["W", 0.9978, 0.3195, 0.0623], ["Se", 0.6653, 0.9868, 0.9964], ["Se", 0.6642, 0.9858, 0.1241], ["O", 0.3233, 0.0394, 0.775], ["O", 0.2873, 0.9386, 0.3246], ["Y", 0.9698, 0.0343, 0.8419], ["O", 0.3461, 0.2111, 0.8869], ["O", 0.0631, 0.5163, 0.3859], ["O", 0.4521, 0.5679, 0.6503], ["N", 0.457, 0.2928, 0.3651], ["Y", 0.2685, 0.6633, 0.3969], ["O", 0.7872, 0.4027, 0.2658], ["Y", 0.0082, 0.5094, 0.306], ["Y", 0.1226, 0.8959, 0.481], ["O", 0.2726, 0.4105, 0.5543], ["Y", 0.6431, 0.3423, 0.6428], ["Y", 0.2913, 0.0016, 0.6019], ["Y", 0.4365, 0.5869, 0.5124], ["Y", 0.7581, 0.2218, 0.7371], ["O", 0.84, 0.1268, 0.6752], ["Y", 0.9069, 0.7652, 0.3782], ["Y", 0.6544, 0.0238, 0.621], ["O", 0.7248, 0.3622, 0.7871], ["N", 0.7306, 0.2412, 0.5985], ["O", 0.4943, 0.7404, 0.2506], ["Y", 0.9954, 0.0451, 0.5912], ["Y", 0.5642, 0.2729, 0.4362], ["Y", 0.6489, 0.6802, 0.8341], ["Y", 0.6389, 0.018, 0.8391], ["Y", 0.7801, 0.5441, 0.7442], ["O", 0.8893, 0.11, 0.3416], ["O", 0.3726, 0.7205, 0.5554], ["Y", 0.3408, 0.3957, 0.8484], ["N", 0.9668, 0.6918, 0.303], ["Y", 0.3187, 0.0078, 0.8587], ["Y", 0.7324, 0.1334, 0.3823], ["O", 0.112, 0.4779, 0.7876], ["O", 0.4335, 0.9321, 0.6349], ["Y", 0.3482, 0.3937, 0.4046], ["O", 0.7308, 0.3761, 0.4926], ["O", 0.1237, 0.0393, 0.2776], ["Y", 0.6572, 0.4304, 0.3269], ["N", 0.9939, 0.0252, 0.7564], ["O", 0.5384, 0.7636, 0.4573], ["Y", 0.7735, 0.2049, 0.517], ["O", 0.3108, 0.7222, 0.7267], ["O", 0.5768, 0.4315, 0.7098], ["O", 0.1268, 0.62, 0.6276], ["O", 0.7024, 0.6969, 0.7487], ["N", 0.7475, 0.3512, 0.3814], ["Y", 0.263, 0.1026, 0.3469], ["O", 0.975, 0.964, 0.5122], ["O", 0.0037, 0.4634, 0.5152], ["O", 0.1901, 0.2295, 0.461], ["Y", 0.4107, 0.9545, 0.72], ["Y", 0.3001, 0.671, 0.8167], ["N", 0.6711, 0.9795, 0.5382], ["Y", 0.0007, 0.7349, 0.6398], ["O", 0.8287, 0.1436, 0.8937], ["O", 0.6983, 0.6327, 0.352], ["Y", 0.002, 0.0963, 0.4129], ["O", 0.8983, 0.4735, 0.8795], ["O", 0.3947, 0.5774, 0.357], ["O", 0.5465, 0.1755, 0.703], ["Y", 0.6057, 0.7633, 0.3759], ["N", 0.4487, 0.6146, 0.8124], ["Y", 0.6823, 0.7005, 0.6321], ["O", 0.9058, 0.2065, 0.449], ["Y", 0.4313, 0.8832, 0.2924], ["N", 0.5736, 0.4572, 0.8335], ["O", 0.7479, 0.9001, 0.8296], ["Y", 0.1489, 0.8651, 0.2628], ["O", 0.3251, 0.3333, 0.7639], ["O", 0.1221, 0.249, 0.8437], ["Y", 0.9083, 0.4858, 0.4409], ["O", 0.0979, 0.9308, 0.8419], ["Y", 0.4846, 0.2631, 0.7686], ["O", 0.3365, 0.0556, 0.5131], ["Y", 0.1019, 0.9149, 0.7541], ["O", 0.5443, 0.154, 0.8458], ["O", 0.2485, 0.7811, 0.4663], ["O", 0.7788, 0.5708, 0.623], ["O", 0.812, 0.883, 0.4135], ["O", 0.8946, 0.8577, 0.639], ["O", 0.1705, 0.2387, 0.355], ["O", 0.4033, 0.873, 0.8502], ["O", 0.1161, 0.819, 0.5647], ["N", 0.2124, 0.1452, 0.6014], ["O", 0.6158, 0.836, 0.6647], ["N", 0.2364, 0.6758, 0.3011], ["Y", 0.0448, 0.1827, 0.2877], ["O", 0.8637, 0.4191, 0.6923], ["Y", 0.4726, 0.5422, 0.7349], ["Y", 0.9457, 0.3286, 0.6273], ["O", 0.9697, 0.2165, 0.5636], ["O", 0.9427, 0.691, 0.4502], ["Y", 0.3311, 0.2467, 0.5251], ["O", 0.2228, 0.5111, 0.8821], ["N", 0.494, 0.4243, 0.4769], ["O", 0.3602, 0.9646, 0.2266], ["Y", 0.6704, 0.3586, 0.8698], ["O", 0.2706, 0.5174, 0.4551], ["N", 0.5604, 0.926, 0.3598], ["Y", 0.0924, 0.5522, 0.7135], ["O", 0.1, 0.3883, 0.2685], ["Y", 0.1618, 0.6581, 0.5409], ["Y", 0.1001, 0.3416, 0.4977], ["Y", 0.6652, 0.4917, 0.5354], ["O", 0.5038, 0.351, 0.5863], ["O", 0.1962, 0.9121, 0.6764], ["Y", 0.992, 0.3443, 0.8528], ["Y", 0.3744, 0.7113, 0.6413], ["O", 0.9923, 0.6915, 0.7282], ["O", 0.6074, 0.995, 0.7554], ["Y", 0.3115, 0.5493, 0.2781], ["Y", 0.7756, 0.9421, 0.7338], ["Y", 0.0871, 0.2532, 0.7506], ["O", 0.6054, 0.1076, 0.4547], ["Y", 0.4795, 0.9106, 0.4899], ["O", 0.0983, 0.9656, 0.4024], ["O", 0.6536, 0.6811, 0.5475], ["Y", 0.2872, 0.3559, 0.6322], ["N", 0.8766, 0.1859, 0.7932], ["Y", 0.7527, 0.8645, 0.4978], ["N", 0.1371, 0.3854, 0.6781], ["H", 0.7758, 0.3814, 0.2295], ["H", 0.8812, 0.6644, 0.2815], ["H", 0.3847, 0.9727, 0.1908], ["H", 0.5638, 0.7588, 0.2259], ["H", 0.2678, 0.181, 0.9089], ["H", 0.9424, 0.5406, 0.9061], ["H", 0.8181, 0.1301, 0.9305], ["H", 0.2382, 0.5386, 0.9178]]}, "structure_after_r2scan": {"lattice_angstrom": [[11.424, 0.0, 0.0], [-5.712, 9.894, 0.0], [0.0, 0.0, 25.884]], "sites_fractional": [["W", 0.1863, 0.6682, 0.0688], ["Se", 0.8554, 0.3363, 0.0052], ["Se", 0.8528, 0.334, 0.1339], ["W", 0.3533, 0.0001, 0.0675], ["Se", 0.0198, 0.6672, 0.0039], ["Se", 0.0207, 0.6692, 0.1339], ["W", 0.1864, 0.1678, 0.068], ["Se", 0.8542, 0.8351, 0.0029], ["Se", 0.8523, 0.8328, 0.1323], ["W", 0.3541, 0.5011, 0.0684], ["Se", 0.0196, 0.1685, 0.0038], ["Se", 0.0198, 0.1659, 0.1336], ["W", 0.5195, 0.8328, 0.0674], ["Se", 0.1852, 0.5003, 0.0058], ["Se", 0.1882, 0.5024, 0.134], ["W", 0.5201, 0.3353, 0.0674], ["Se", 0.1862, 0.0008, 0.0032], ["Se", 0.1865, 0.0007, 0.132], ["W", 0.6868, 0.6669, 0.067], ["Se", 0.3527, 0.3353, 0.0033], ["Se", 0.3536, 0.334, 0.1327], ["W", 0.8534, 0.0007, 0.0682], ["Se", 0.519, 0.666, 0.0025], ["Se", 0.522, 0.6678, 0.1318], ["W", 0.6876, 0.1676, 0.0683], ["Se", 0.3519, 0.8325, 0.0029], ["Se", 0.3547, 0.8334, 0.1321], ["W", 0.854, 0.5018, 0.0691], ["Se", 0.5213, 0.168, 0.0031], ["Se", 0.5207, 0.1692, 0.1314], ["W", 0.0199, 0.834, 0.0679], ["Se", 0.6886, 0.5002, 0.0029], ["Se", 0.6857, 0.5014, 0.1326], ["W", 0.0199, 0.3335, 0.0698], ["Se", 0.6867, 0.0003, 0.0037], ["Se", 0.6853, 0.9992, 0.1326], ["O", 0.3224, 0.0368, 0.7701], ["O", 0.2749, 0.9144, 0.3314], ["Y", 0.9698, 0.0268, 0.8361], ["O", 0.3363, 0.1994, 0.8879], ["O", 0.0582, 0.5227, 0.3798], ["O", 0.4496, 0.5619, 0.6508], ["N", 0.4511, 0.2897, 0.3594], ["Y", 0.2589, 0.6626, 0.3969], ["O", 0.7746, 0.4045, 0.2565], ["Y", 0.9877, 0.4935, 0.3012], ["Y", 0.1062, 0.8868, 0.4807], ["O", 0.2684, 0.4073, 0.5509], ["Y", 0.6471, 0.3469, 0.641], ["Y", 0.2816, 0.9946, 0.6006], ["Y", 0.4264, 0.5843, 0.5071], ["Y", 0.7654, 0.2158, 0.7344], ["O", 0.8376, 0.1205, 0.6693], ["Y", 0.8906, 0.7574, 0.3779], ["Y", 0.6469, 0.0269, 0.6175], ["O", 0.7418, 0.3572, 0.7881], ["N", 0.7289, 0.2442, 0.5954], ["O", 0.4788, 0.7342, 0.2442], ["Y", 0.9856, 0.0409, 0.5906], ["Y", 0.5609, 0.2728, 0.4299], ["Y", 0.6526, 0.6838, 0.834], ["Y", 0.6463, 0.0154, 0.8358], ["Y", 0.782, 0.541, 0.75], ["O", 0.8883, 0.1088, 0.3387], ["O", 0.3609, 0.7124, 0.5545], ["Y", 0.3453, 0.3914, 0.848], ["N", 0.9387, 0.6701, 0.3034], ["Y", 0.3184, 0.0041, 0.8532], ["Y", 0.7289, 0.13, 0.3785], ["O", 0.1105, 0.4686, 0.7858], ["O", 0.4267, 0.9287, 0.6348], ["Y", 0.34, 0.3887, 0.3995], ["O", 0.7238, 0.373, 0.4875], ["O", 0.1159, 0.0223, 0.278], ["Y", 0.6547, 0.4336, 0.3224], ["N", 0.9976, 0.0231, 0.7515], ["O", 0.5194, 0.7667, 0.4532], ["Y", 0.7662, 0.2057, 0.5134], ["O", 0.3083, 0.7167, 0.7252], ["O", 0.5883, 0.4337, 0.7109], ["O", 0.1079, 0.604, 0.6254], ["O", 0.7048, 0.7008, 0.7512], ["N", 0.7462, 0.3511, 0.3757], ["Y", 0.2557, 0.0895, 0.3455], ["O", 0.9574, 0.9516, 0.5129], ["O", 0.9951, 0.454, 0.5127], ["O", 0.1839, 0.2219, 0.4586], ["Y", 0.419, 0.951, 0.7205], ["Y", 0.3001, 0.6643, 0.8147], ["N", 0.6565, 0.9806, 0.5355], ["Y", 0.9904, 0.7257, 0.638], ["O", 0.7875, 0.1875, 0.894], ["O", 0.6819, 0.6296, 0.3498], ["Y", 0.9953, 0.0909, 0.4096], ["O", 0.9108, 0.4775, 0.885], ["O", 0.377, 0.5783, 0.3529], ["O", 0.5558, 0.1735, 0.7027], ["Y", 0.5932, 0.76, 0.3732], ["N", 0.4483, 0.607, 0.8124], ["Y", 0.6699, 0.6895, 0.625], ["O", 0.898, 0.2001, 0.4464], ["Y", 0.4231, 0.8802, 0.2878], ["N", 0.5898, 0.4589, 0.8347], ["O", 0.7496, 0.8989, 0.8537], ["Y", 0.1356, 0.8353, 0.2687], ["O", 0.3312, 0.3313, 0.7648], ["O", 0.1218, 0.2415, 0.8473], ["Y", 0.9041, 0.4818, 0.4371], ["O", 0.0968, 0.9221, 0.8382], ["Y", 0.4908, 0.2584, 0.7684], ["O", 0.3294, 0.044, 0.5118], ["Y", 0.102, 0.9086, 0.7496], ["O", 0.5376, 0.1528, 0.839], ["O", 0.2331, 0.7726, 0.4656], ["O", 0.7751, 0.5704, 0.613], ["O", 0.7993, 0.8792, 0.4114], ["O", 0.8764, 0.8543, 0.6438], ["O", 0.1648, 0.2276, 0.3528], ["O", 0.4029, 0.8702, 0.8444], ["O", 0.1054, 0.8111, 0.5641], ["N", 0.204, 0.1396, 0.5983], ["O", 0.6077, 0.8307, 0.6571], ["N", 0.2104, 0.6726, 0.2845], ["Y", 0.0429, 0.1725, 0.2853], ["O", 0.86, 0.415, 0.6901], ["Y", 0.4784, 0.5398, 0.7343], ["Y", 0.9456, 0.3327, 0.6222], ["O", 0.9642, 0.2107, 0.5613], ["O", 0.9277, 0.6823, 0.4496], ["Y", 0.3281, 0.2421, 0.522], ["O", 0.2206, 0.5055, 0.8823], ["N", 0.4852, 0.4208, 0.4722], ["O", 0.3488, 0.9695, 0.2282], ["Y", 0.6856, 0.3499, 0.8679], ["O", 0.2574, 0.5108, 0.4514], ["N", 0.5676, 0.9286, 0.3485], ["Y", 0.0898, 0.5469, 0.7113], ["O", 0.0884, 0.3762, 0.2658], ["Y", 0.1506, 0.6495, 0.5399], ["Y", 0.0932, 0.3329, 0.4955], ["Y", 0.6602, 0.4908, 0.5298], ["O", 0.5008, 0.3539, 0.5844], ["O", 0.1821, 0.901, 0.6724], ["Y", 0.9928, 0.3401, 0.8516], ["Y", 0.3762, 0.7102, 0.6394], ["O", 0.988, 0.6841, 0.7269], ["O", 0.6164, 0.9855, 0.7517], ["Y", 0.2936, 0.547, 0.2738], ["Y", 0.7869, 0.9353, 0.7174], ["Y", 0.0961, 0.2549, 0.7494], ["O", 0.5955, 0.1033, 0.4489], ["Y", 0.4624, 0.9154, 0.4896], ["O", 0.085, 0.9549, 0.4015], ["O", 0.6422, 0.6796, 0.5414], ["Y", 0.2835, 0.3519, 0.6284], ["N", 0.8767, 0.1707, 0.7946], ["Y", 0.7387, 0.8676, 0.4944], ["N", 0.1317, 0.3775, 0.6765], ["H", 0.7429, 0.3263, 0.2347], ["H", 0.8671, 0.6573, 0.2764], ["H", 0.3826, 0.0348, 0.2011], ["H", 0.5722, 0.7586, 0.2422], ["H", 0.2428, 0.1673, 0.8972], ["H", 0.9641, 0.5739, 0.889], ["H", 0.7768, 0.1673, 0.9303], ["H", 0.2362, 0.5388, 0.9172]]}, "definitions": "The barrier for holes is the channel's valence edge less the insulator's, and that for electrons is the insulator's conduction edge less the channel's. By our own rule, the glass's valence edge passes over one filled level for every 20 anions, which in oxides usually puts it 0.2 to 0.7 eV under the highest, and with nitrogen can put it further. Its conduction edge passes over up to as many empty levels that are spread over fewer than ten atoms.", "run_times": ["r²SCAN and HSE06 on the channel in our DFT code, 2 runs (3 to 12 atoms): 24 to 45 s each on 16 vCPUs (AMD EPYC, Intel Xeon).", "melt, quench and vibrations of the glass with PET-MAD, 6 runs (97 atoms): 2,168 to 2,797 s each on 4 vCPUs (AMD EPYC).", "r²SCAN relaxation of the glass in our DFT code, 6 runs (97 atoms): 116 to 589 s each on 16 vCPUs (AMD EPYC, Intel Xeon).", "levels of the glass in our DFT code, once with HSE06 and twice with dielectric-dependent PBE0, 6 runs (97 atoms): 223 to 347 s each on 16 vCPUs (AMD EPYC).", "melt and quench of the film with PET-MAD, 16 runs (130 atoms): 1,766 to 2,475 s each on 4 vCPUs (AMD EPYC).", "relaxation of the sheet on the film with PET-MAD and D3, 16 runs (166 atoms): 445 to 884 s each on 4 vCPUs (AMD EPYC).", "r²SCAN+rVV10 relaxation of the stack in our DFT code, 16 runs (166 atoms): 114 to 439 s each on 16 vCPUs (AMD EPYC, Intel Xeon)."]}